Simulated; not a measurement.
{"formula": "Sr5Au2Bi", "space_group": "I4/mcm", "property": "relaxed structure and formation energy", "method": {"name": "r²SCAN", "program": "dft", "known_error": "On alloys and other crystals with few anions or none in our tests, it missed measured formation enthalpies by 0.05 eV per atom and volumes by 1.5% on average. Its competing phases and elements may have used any of our builds. Put on one zero, their energies agreed within 0.13 meV per atom in nine of ten, but about one magnetic run in fifty ended in another state."}, "notes": ["A learned potential took the relaxation's first steps, and DFT finished it. No distortion of lower symmetry was looked for, except any that an order of spins or orbitals brings, so the crystal may be unstable against one.", "The hull is built from a list of measured and predicted phases of these elements, in the same method. Most of those were relaxed by a learned potential and then loosely by DFT, which in a few left the potential's cell as it was.", "In our tests the cohesive energies of 22 transition metals missed by 0.4 eV per atom on average, and a compound carries its elements' errors in proportion.", "The states at the Fermi level are averaged over about 0.1 eV.", "A label such as Sr1 counts that element's sites, in the structure's order.", "The formation energy is relative to fcc Sr (ferromagnetic in r²SCAN, unlike the real metal; the moments lower that metal by about 8 meV per Sr atom), fcc Au and rhombohedral Bi.", "Our list of phases has no other structure of this formula, so none was compared."], "caution": "Some of these results are doubtful; see the notes after them.", "values": {"formation_energy_eV_per_atom": -0.775, "energy_above_hull_meV_per_atom": 23, "cohesive_energy_eV_per_atom": 3.04, "band_gap_eV": 0.0, "states_at_fermi_level_per_eV_per_atom": 0.46, "unenhanced_sommerfeld_coefficient_mJ_per_K2_per_mol_of_atoms": 1.08, "density_g_per_cm3": 6.16, "volume_Å3_per_atom": 35.09, "magnetic_order": "ferromagnetic", "kind_of_order_is_decided_in_this_method": true, "net_moment_μB_per_formula_unit": 0.4, "formation_energy_with_spin_orbit_eV_per_atom": -0.774, "band_gap_with_spin_orbit_eV": 0.0, "states_at_fermi_level_with_spin_orbit_per_eV_per_atom": 0.5, "dimensions_of_bonding": 3, "is_polar": false, "nearest_neighbours_Å": {"Au–Au": 2.97, "Sr–Au": 3.29, "Sr–Bi": 3.61}, "neighbours": {"Sr1": "4 Au at 3.36 Å, 8 Sr at 3.82 Å and 2 Bi at 3.90 Å", "Sr2": "3 Au (1 at 3.29 and 2 at 3.30 Å), 2 Bi at 3.61 Å and 4 Sr (2 at 3.82, 1 at 4.01 and 1 at 4.05 Å)", "Au": "1 Au at 2.97 Å and 8 Sr (2 at 3.29, 4 at 3.30 and 2 at 3.36 Å)", "Bi": "10 Sr (8 at 3.61 and 2 at 3.90 Å)"}, "lowest_mixture_of_other_formulas": [{"formula": "Sr3Au2", "space_group": "R-3", "share_of_atoms": 0.417, "formation_energy_eV_per_atom": -0.693, "structure_is_from": "the Materials Project"}, {"formula": "Sr5Bi3", "space_group": "P6_3/mcm", "share_of_atoms": 0.333, "formation_energy_eV_per_atom": -1.086, "structure_is_from": "the Materials Project"}, {"formula": "Sr2Au", "space_group": "Pbca", "share_of_atoms": 0.25, "formation_energy_eV_per_atom": -0.59, "structure_is_by_analogy": true}], "energy_above_that_mixture_meV_per_atom": 23}, "structure": {"cell": {"a": 8.489, "c": 15.583}, "sites": [["Sr", "4c", 0, 0, 0], ["Sr", "16l", 0.1688, 0.6688, 0.1376], ["Au", "8h", 0.3763, 0.8763, 0], ["Bi", "4a", 0, 0, 0.25]], "relaxed_in": "r²SCAN", "before_relaxation": {"source": "a calculated one, made by putting other elements into a structure from the Materials Project or the Crystallography Open Database and relaxing it with the learned potential PET-OMat", "space_group": "I4/mcm", "cell": {"a": 8.568, "c": 15.551}, "sites": [["Sr", "4c", 0, 0, 0], ["Sr", "16l", 0.1668, 0.6668, 0.1385], ["Au", "8h", 0.3735, 0.8735, 0], ["Bi", "4a", 0, 0, 0.25]]}}, "notes_on_the_results": {"notes": ["The values with spin–orbit coupling rest on a further run, with no atom moved and the spins started along c. All the others leave it out. The coupling's change in the states at the Fermi level is only rough, above all near a band's edge, since its tetrahedra aren't corrected for the bands' curvature.", "DFT often gives a metal weak moments that the real one lacks, so this one's may not be real."]}, "run_times": {"relaxation_and_ground_state": ["The learned potential PET-MAD, first guess at the structure, which DFT may not use (16 atoms): 10 s on 4 vCPUs (Intel Xeon).", "r²SCAN single point, 2 runs (16 atoms): 15 s (75 k-points, light settings) and 19 s (16 k-points, spin-polarised) on 4 vCPUs (Intel Xeon).", "r²SCAN single point, 7 runs (16 atoms, 75 k-points, spin-polarised, light settings): 7 to 81 s each on 16 vCPUs, summing to 3.4 min.", "r²SCAN relaxation, 5 runs (16 atoms): from 13 s (75 k-points, 5 steps) to 24 s (200 k-points, spin-polarised, 3 steps) on 16 vCPUs (AMD EPYC), summing to 89 s.", "r²SCAN single point with band energies (16 atoms, 200 k-points, bands at 61 k-points, spin-polarised): 32 s on 16 vCPUs (AMD EPYC).", "r²SCAN single point with density of states (16 atoms, 32 k-points, 256-point k-mesh for the density of states, spin-polarised): 16 s on 16 vCPUs (AMD EPYC).", "r²SCAN+SOC single point with density of states (16 atoms, 32 k-points, 256-point k-mesh for the density of states): 51 s on 16 vCPUs (AMD EPYC).", "Together these used 1.8 vCPU-hours."]}}